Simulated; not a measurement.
{"material": "amorphous Sn₆₄Si₂₄Ga₁₂ oxide", "family": "amorphous oxide semiconductors", "design": {"base": "Sn", "second": "Ga", "second_percent": 12, "third": "Si", "third_percent": 24, "fourth": null, "fourth_percent": 0}, "nominal_atomic_percent": {"Ga": 4.08, "O": 65.99, "Si": 8.16, "Sn": 21.77}, "method": "One cell of this glass, which learned potentials quenched from the melt and DFT then relaxed. One cell's values scatter about the glass's. Springs kept the hot anions from pairing. So fast a quench leaves more disorder than a real glass has, and the composition may really crystallise or unmix. VASP then calculated the cells in r²SCAN+rVV10 at one k-point, without spin. A cell counts as relaxed if no force is over 0.15 eV/Å. A learned potential proposes how the ions follow a strain or a field, and directions in which it slides are pinned. That can leave one cell's modulus a fifth too high. The moduli are Voigt's averages, an upper bound. Neighbours are counted within 1.32 times the cation's usual distance to its three nearest anions, and their means are over the cations. The mean bond length averages each kind of bond's median. The formation energy is from the elements' crystals and molecules, whose runs had their own cutoff and k-meshes, with no correction. The electrons' responses are plain r²SCAN's. ε∞ is from our DFT code, by perturbation theory on a 3×3×3 mesh, with the cells as VASP had relaxed them. The ions' part of κ is VASP's, with Born charges from a finite field at one k-point. The spectrum is VASP's, of independent electrons on a 3×3×3 mesh, with the empty bands raised by HSE06's shift. Tauc's line is fitted where α is 30,000 to 200,000 per cm, and no gap is given where it ends well below the cells' lowest transitions. The index is at 633 nm, from our DFT code's ε∞, with that spectrum's dispersion.", "check_against_measurements": {"summary": "Against measurements on dense films and bulk glasses of oxides and oxynitrides, this method's mean error, and its root-mean-square error in a change, were: density 1% low and 5% (45 cases); Young's modulus 18% low and 21% (29 cases); index 1% high and 3% (34 cases); dielectric constant κ 3% low and 37% (76 cases); Tauc gap 13% low and 23% (31 cases, and 1 with no value). Over amorphous materials of all sorts, they were 1% high and 2% for 50 bond lengths, and 1% high and 13% for 53 coordination numbers. No formation energy or thermal conductivity was compared. Those cases had ε∞ from VASP's finite field at one k-point, so the index and κ with our DFT code's ε∞ haven't been compared with measurements.", "properties": {"density": {"bar": "met", "least_change_taken_as_resolved": "12%"}, "Young's modulus": {"bar": "missed, with an error in a change of 21% (23% among films), against a bar of 11% and 64% for predicting no change", "least_change_taken_as_resolved": "26%"}, "refractive index": {"bar": "missed, with an error in a change of 4.1% among films, against a bar of 3.5% and 19% for predicting no change", "least_change_taken_as_resolved": "7%"}, "dielectric constant κ": {"bar": "missed, with an error in a change of 37% (45% among films), against a bar of 15% and 90% for predicting no change", "least_change_taken_as_resolved": "57%"}, "mean bond length": {"bar": "missed, with an error in a change of 2.7% among films, against a bar of 2% and 22% for predicting no change", "least_change_taken_as_resolved": "4%"}, "mean coordination number": {"bar": "missed, with an error in a change of 13% (15% among films), against a bar of 10% and 69% for predicting no change", "least_change_taken_as_resolved": "17%"}}}, "atoms_in_the_cell": {"Ga": 4, "O": 64, "Si": 8, "Sn": 21}, "density_g_per_cm3": 5.379, "youngs_modulus_gpa": 111.671, "mean_coordination": 5.303, "mean_bond_length_angstrom": 1.973, "formation_energy_ev_per_atom": -2.008, "static_dielectric_constant": 12.313, "refractive_index": 1.944, "bulk_modulus_gpa": 88.913, "shear_modulus_gpa": 43.261, "electronic_dielectric_constant": 3.647, "hse06_gap_between_levels_at_gamma_ev": 2.847, "failures": [], "structure_from_the_learned_potential": {"cubic_cell_side_angstrom": 10.754, "positions_angstrom": {"Ga": [[3.706, 7.232, 1.288], [3.46, 1.621, 6.698], [5.786, 5.508, 3.362], [2.7, 4.498, 7.993]], "O": [[7.119, 9.426, 9.635], [1.079, 9.383, 1.651], [9.118, 9.625, 3.078], [7.433, 5.887, 0.152], [6.667, 4.047, 2.484], [7.519, 0.628, 5.317], [5.722, 3.46, 10.672], [10.163, 4.355, 6.666], [5.863, 1.405, 3.051], [3.878, 1.689, 8.567], [3.847, 9.086, 7.812], [1.798, 5.088, 4.917], [3.211, 2.379, 0.686], [8.55, 2.138, 3.294], [9.463, 10.17, 8.66], [8.681, 0.193, 0.874], [6.232, 0.678, 7.669], [6.94, 9.088, 1.704], [0.437, 5.965, 10.744], [3.079, 5.929, 10.733], [4.108, 5.948, 3.967], [9.357, 8.343, 0.797], [3.82, 5.134, 6.498], [1.404, 0.379, 8.421], [9.926, 6.187, 2.462], [2.142, 3.002, 6.944], [5.363, 9.867, 5.75], [9.336, 4.418, 9.253], [7.88, 2.1, 9.497], [3.411, 8.216, 5.347], [9.688, 7.063, 5.898], [1.65, 3.632, 9.47], [0.799, 8.094, 4.429], [7.6, 9.292, 7.02], [3.86, 9.104, 1.587], [5.161, 6.091, 1.626], [7.786, 5.433, 7.029], [5.492, 0.733, 0.12], [9.87, 9.801, 5.582], [1.797, 6.065, 8.316], [6.198, 6.249, 8.696], [4.792, 7.755, 10.459], [3.895, 3.46, 2.807], [4.714, 2.399, 5.628], [6.557, 3.33, 7.88], [5.872, 4.438, 5.001], [0.091, 1.575, 2.878], [4.363, 4.526, 8.815], [2.753, 0.46, 2.461], [2.869, 0.024, 6.09], [7.622, 6.077, 3.778], [8.119, 3.279, 5.656], [10.58, 1.474, 5.535], [0.747, 8.906, 7.11], [10.096, 4.043, 4.003], [1.609, 8.019, 10.073], [0.262, 1.835, 10.662], [9.01, 7.72, 8.656], [9.976, 1.824, 8.088], [2.178, 2.579, 4.446], [0.773, 3.672, 1.885], [2.592, 10.508, 10.53], [2.119, 6.967, 2.31], [9.208, 3.655, 1.318]], "Si": [[10.647, 8.322, 5.736], [8.186, 9.095, 8.517], [6.666, 10.505, 6.449], [9.966, 2.98, 2.7], [1.776, 6.406, 9.867], [2.515, 10.045, 1.407], [8.509, 9.491, 1.576], [3.85, 9.476, 6.194]], "Sn": [[2.26, 1.712, 9.82], [8.608, 3.22, 7.66], [10.676, 0.192, 7.08], [8.178, 6.047, 9.028], [8.891, 5.326, 5.285], [8.208, 5.375, 1.902], [2.155, 9.294, 8.717], [2.142, 2.311, 2.46], [9.411, 0.497, 4.101], [2.393, 6.912, 4.331], [5.216, 2.487, 1.567], [0.25, 7.588, 1.628], [5.86, 1.92, 9.198], [5.688, 4.96, 7.153], [5.668, 9.447, 0.269], [5.215, 5.558, 10.371], [9.358, 0.944, 9.987], [3.697, 4.039, 4.769], [0.071, 3.946, 10.706], [0.689, 3.391, 5.5], [6.694, 2.462, 4.496]]}}, "structure_relaxed_by_dft": {"cubic_cell_side_angstrom": 10.747, "positions_angstrom": {"Ga": [[3.698, 7.222, 1.288], [3.466, 1.619, 6.696], [5.785, 5.515, 3.36], [2.69, 4.497, 7.987]], "O": [[7.116, 9.45, 9.636], [1.09, 9.379, 1.668], [9.109, 9.609, 3.088], [7.43, 5.881, 0.143], [6.667, 4.031, 2.492], [7.528, 0.622, 5.303], [5.709, 3.465, 10.673], [10.153, 4.359, 6.668], [5.851, 1.398, 3.055], [3.883, 1.682, 8.567], [3.847, 9.05, 7.792], [1.786, 5.09, 4.928], [3.197, 2.384, 0.683], [8.541, 2.13, 3.296], [9.471, 10.159, 8.664], [8.678, 0.205, 0.899], [6.246, 0.705, 7.652], [6.929, 9.074, 1.703], [0.432, 5.963, 10.734], [3.073, 5.906, 10.722], [4.094, 5.943, 3.952], [9.353, 8.352, 0.778], [3.815, 5.133, 6.488], [1.419, 0.377, 8.416], [9.91, 6.191, 2.448], [2.134, 2.992, 6.943], [5.363, 9.867, 5.747], [9.327, 4.415, 9.246], [7.868, 2.096, 9.51], [3.412, 8.222, 5.302], [9.68, 7.055, 5.894], [1.641, 3.63, 9.461], [0.797, 8.085, 4.43], [7.599, 9.289, 7.022], [3.871, 9.09, 1.612], [5.167, 6.092, 1.615], [7.768, 5.463, 7.006], [5.484, 0.74, 0.126], [9.872, 9.796, 5.592], [1.795, 6.077, 8.3], [6.178, 6.252, 8.686], [4.765, 7.76, 10.426], [3.892, 3.453, 2.801], [4.723, 2.406, 5.625], [6.572, 3.358, 7.897], [5.876, 4.445, 5.001], [0.087, 1.564, 2.88], [4.362, 4.503, 8.803], [2.784, 0.47, 2.457], [2.859, 0.019, 6.09], [7.621, 6.075, 3.771], [8.119, 3.274, 5.659], [10.577, 1.477, 5.543], [0.755, 8.89, 7.121], [10.085, 4.043, 3.996], [1.608, 8.015, 10.076], [0.261, 1.823, 10.654], [9.004, 7.716, 8.666], [9.963, 1.815, 8.086], [2.175, 2.582, 4.445], [0.767, 3.665, 1.881], [2.618, 10.488, 10.525], [2.104, 6.949, 2.3], [9.195, 3.644, 1.315]], "Si": [[10.646, 8.315, 5.747], [8.184, 9.094, 8.521], [6.672, 10.504, 6.441], [9.956, 2.975, 2.696], [1.773, 6.4, 9.857], [2.53, 10.036, 1.415], [8.499, 9.484, 1.582], [3.85, 9.466, 6.175]], "Sn": [[2.258, 1.709, 9.811], [8.611, 3.217, 7.655], [10.68, 0.192, 7.086], [8.163, 6.044, 9.009], [8.881, 5.329, 5.278], [8.198, 5.364, 1.894], [2.17, 9.282, 8.718], [2.133, 2.306, 2.461], [9.404, 0.491, 4.11], [2.38, 6.901, 4.317], [5.203, 2.47, 1.562], [0.246, 7.586, 1.603], [5.858, 1.931, 9.195], [5.684, 4.959, 7.138], [5.655, 9.442, 0.272], [5.201, 5.553, 10.356], [9.34, 0.939, 9.993], [3.693, 4.035, 4.761], [0.066, 3.944, 10.698], [0.684, 3.394, 5.501], [6.705, 2.466, 4.48]]}}, "run_times": ["r²SCAN response to a field in our DFT code, 4 runs (97 to 100 atoms): 27 to 33 s each on one H100."]}